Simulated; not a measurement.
{"formula": "LaSbS3", "space_group": "Pnma", "property": "electric field gradients and quadrupole couplings", "method": {"name": "r²SCAN", "program": "dft", "known_error": "In our tests on 74 crystals, 83 quadrupole couplings of various elements lay typically 10% from the measured ones, and within 25% four times in five, though small ones can be far off."}, "notes": ["The gradients are for atoms at rest. Vzz is the tensor's principal value of largest size. A coupling is the size of eQVzz/h, for the isotope's tabulated quadrupole moment Q (Stone, IAEA, INDC(NDS)-0833, 2021). A site's number counts its element's sites in the structure's order.", "Spin–orbit coupling is left out, which can move the gradients at and beside Sb. In our tests it moved some heavy elements' by next to nothing, and Bi's in Bi₂Se₃ by over half.", "The remaining notes are on the crystal's structure and ground state.", "The gap in r²SCAN is typically 20 to 30% too narrow, by our tests."], "caution": "Some of these results are doubtful; see the notes after them.", "structure": {"cell": {"a": 7.821, "b": 4.18, "c": 14.53}, "sites": [["La", "4c", 0.0806, 0.25, 0.1468], ["Sb", "4c", 0.3846, 0.25, 0.9238], ["S", "4c", 0.1812, 0.25, 0.7982], ["S", "4c", 0.3257, 0.25, 0.512], ["S", "4c", 0.4689, 0.25, 0.1563]], "relaxed_in": "r²SCAN", "starting_structure": "a calculated one from the Alexandria database"}, "values": {"sites": {"La": {"Vzz_1e21_V_per_m2": -8.34, "asymmetry": 0.29, "isotope": "139La", "quadrupole_coupling_size_MHz": 41.6, "highest_NQR_line_MHz": 8.83}, "Sb": {"Vzz_1e21_V_per_m2": -24.7, "asymmetry": 0.11, "Vzz_axis": "towards a neighbouring S", "isotope": "121Sb", "quadrupole_coupling_size_MHz": 325, "highest_NQR_line_MHz": 97.2}, "S1": {"Vzz_1e21_V_per_m2": 11.7, "asymmetry": 0.38, "isotope": "33S", "quadrupole_coupling_size_MHz": 19.6, "highest_NQR_line_MHz": 10.0}, "S2": {"Vzz_1e21_V_per_m2": -4.16, "asymmetry": 0.21, "isotope": "33S", "quadrupole_coupling_size_MHz": 6.99, "highest_NQR_line_MHz": 3.52}, "S3": {"Vzz_1e21_V_per_m2": -8.47, "asymmetry": 0.89, "isotope": "33S", "quadrupole_coupling_size_MHz": 14.2, "highest_NQR_line_MHz": 7.98}}}, "ground_state": {"method": "r²SCAN", "program": "dft", "energy_above_hull_meV_per_atom": 41, "magnetic_order": "none"}, "notes_on_the_results": {"notes": ["Among the atoms of Sb, Vzz lies along 2 different directions.", "By Löwdin's projections, Sb's p orbital along the axis of Vzz holds 0.87 electrons, and the two across it 0.75 each on average. These counts move charge from anions to cations, so they compare only between sites with like neighbours, and to about 0.03 electron. In our tests an imbalance of under 0.2 electron followed the gradient poorly.", "Where the asymmetry is near 1, Vzz's sign and axis say little."]}, "run_times": {"this_property": ["r²SCAN single point with electric field gradients (20 atoms, 84 k-points): 36 s on 4 vCPUs (AMD EPYC).", "r²SCAN single point (20 atoms, 84 k-points): 37 s on 4 vCPUs (AMD EPYC).", "Together these used 4.9 vCPU-minutes."]}}